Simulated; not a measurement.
{"material": "amorphous Sb₅₄Te₄₆", "family": "infrared chalcogenide glasses", "design": {"base": "Sb", "second": "Te", "second_percent": 46, "third": null, "third_percent": 0, "fourth": null, "fourth_percent": 0}, "nominal_atomic_percent": {"Sb": 54.0, "Te": 46.0}, "method": "One cell of this glass, which learned potentials quenched from the melt and DFT then relaxed. One cell's values scatter about the glass's. The melts were cooled under a load, which was chosen to bring six trial glasses near their measured densities. So fast a quench leaves more disorder than a real glass has, and the composition may really crystallise or unmix. VASP then calculated the cells in r²SCAN+rVV10 at one k-point, without spin. A cell counts as relaxed if no force is over 0.15 eV/Å. A learned potential proposes how the ions follow a strain or a field, and directions in which it slides are pinned. That can leave one cell's modulus a fifth too high. The moduli are Voigt's averages, an upper bound. Neighbours are counted within 0.4 Å of the sum of their covalent radii but not across four-membered rings, and their means are over the atoms. The mean bond length averages each kind of bond's median. The formation energy is from the elements' crystals and molecules, whose runs had their own cutoff and k-meshes, with no correction. The electrons' responses are plain r²SCAN's. The spectrum is of independent electrons on a finer mesh, with the empty bands raised by HSE06's shift. Tauc's line is fitted where α is 100,000 to 400,000 per cm. The index is at 1550 nm, from that spectrum alone. The index leaves out the defects' absorption, below the Tauc gap or under 0.25 eV in r²SCAN. A nearly gapless cell's index can be a fifth from the others'.", "check_against_measurements": {"summary": "Against measurements on chalcogenide films and glasses, this method's mean error, and its root-mean-square error in a change, were: density 3% low and 4% (32 cases, and 1 with no value); Young's modulus 14% low and 20% (32 cases); index 7% high and 11% (18 cases); dielectric constant κ 4% high and 24% (8 cases, and 2 with no value); Tauc gap 22% low and 29% (27 cases). Over amorphous materials of all sorts, they were 1% high and 2% for 50 bond lengths, and 1% high and 13% for 53 coordination numbers. Between like materials the Tauc gap did no better than predicting no change. There were too few cases to judge dielectric constant κ. No formation energy or thermal conductivity was compared.", "properties": {"density": {"bar": "met", "least_change_taken_as_resolved": "10%"}, "Young's modulus": {"bar": "missed, with an error in a change of 20%, against a bar of 13% and 44% for predicting no change", "least_change_taken_as_resolved": "22%"}, "refractive index": {"bar": "missed, with an error in a change of 11%, against a bar of 3.5% and 22% for predicting no change", "least_change_taken_as_resolved": "13%"}, "mean bond length": {"bar": "missed, with an error in a change of 2.7% among films, against a bar of 2% and 22% for predicting no change", "least_change_taken_as_resolved": "4%"}, "mean coordination number": {"bar": "missed, with an error in a change of 13% (15% among films), against a bar of 10% and 69% for predicting no change", "least_change_taken_as_resolved": "17%"}}, "failed": {"Tauc gap, between like materials": "an error in a change of 29%, against a bar of 9% and 24% for predicting no change"}}, "atoms_in_the_cell": {"Sb": 54, "Te": 46}, "density_g_per_cm3": 5.986, "youngs_modulus_gpa": 21.01, "mean_coordination": 2.72, "mean_bond_length_angstrom": 2.911, "formation_energy_ev_per_atom": 0.034, "bulk_modulus_gpa": 18.369, "shear_modulus_gpa": 8.023, "failures": [], "structure_from_the_learned_potential": {"cubic_cell_side_angstrom": 14.857, "positions_angstrom": {"Sb": [[10.637, 9.088, 11.14], [4.699, 0.97, 11.702], [4.851, 6.169, 0.461], [9.758, 11.907, 14.06], [5.554, 5.777, 3.935], [10.24, 11.739, 3.218], [14.15, 12.453, 13.129], [0.562, 8.472, 11.52], [14.418, 2.37, 9.103], [14.03, 0.645, 4.396], [3.009, 12.283, 5.705], [7.641, 8.819, 14.419], [6.493, 13.923, 13.075], [5.05, 12.801, 7.739], [8.037, 7.56, 8.255], [6.159, 13.109, 3.478], [0.132, 5.702, 8.327], [2.306, 4.062, 6.516], [0.327, 13.223, 8.085], [4.886, 9.063, 0.316], [0.863, 9.026, 0.717], [2.138, 3.537, 2.368], [8.702, 14.178, 6.816], [6.264, 7.903, 10.952], [11.259, 0.743, 9.127], [8.367, 0.98, 0.283], [13.126, 7.549, 9.953], [3.54, 1.137, 0.389], [5.706, 3.703, 12.348], [1.684, 0.5, 12.961], [13.765, 5.616, 12.219], [4.211, 6.427, 6.482], [14.477, 0.998, 0.198], [9.917, 14.592, 11.464], [0.399, 10.777, 4.287], [11.432, 10.233, 1.086], [7.633, 10.277, 11.881], [6.758, 1.277, 9.656], [12.39, 3.499, 10.869], [10.248, 0.083, 4.465], [14.378, 7.133, 5.913], [9.178, 2.405, 7.861], [9.648, 7.663, 1.657], [6.01, 8.856, 6.671], [10.051, 3.331, 14.515], [9.394, 7.323, 5.645], [3.603, 2.602, 8.704], [1.518, 11.714, 1.736], [9.572, 3.894, 3.593], [3.94, 14.765, 4.609], [3.88, 8.657, 12.539], [10.012, 4.681, 9.498], [1.775, 9.758, 7.953], [13.369, 5.07, 1.516]], "Te": [[1.165, 11.031, 10.507], [7.652, 4.748, 5.701], [7.489, 11.805, 5.831], [5.722, 0.807, 6.705], [7.901, 11.365, 1.497], [1.044, 0.711, 6.51], [10.784, 14.231, 0.449], [2.21, 8.112, 5.299], [12.175, 1.518, 12.884], [11.234, 2.483, 5.831], [0.476, 3.704, 14.535], [5.093, 11.562, 12.067], [7.717, 13.436, 9.937], [2.125, 12.62, 13.565], [11.581, 5.765, 7.399], [4.209, 3.183, 4.438], [3.382, 5.714, 12.921], [13.722, 12.708, 1.101], [8.168, 4.979, 1.232], [13.732, 8.8, 2.763], [4.819, 10.051, 8.884], [11.48, 11.767, 11.401], [2.371, 7.235, 9.229], [7.91, 1.104, 3.155], [11.292, 13.248, 7.627], [10.992, 9.879, 5.217], [13.264, 12.71, 4.697], [14.804, 4.076, 4.09], [5.645, 4.454, 9.372], [11.854, 2.674, 1.824], [14.164, 14.653, 10.393], [7.56, 8.345, 3.569], [4.931, 13.578, 0.66], [13.689, 9.659, 13.611], [9.549, 9.881, 8.682], [5.748, 2.918, 0.486], [8.514, 2.411, 11.743], [1.638, 3.43, 10.71], [7.696, 6.349, 12.836], [2.706, 6.389, 2.255], [4.383, 10.793, 3.741], [11.74, 6.268, 14.046], [13.775, 9.448, 7.484], [2.815, 13.866, 9.332], [1.383, 0.402, 2.569], [11.366, 6.2, 3.61]]}}, "structure_relaxed_by_dft": {"cubic_cell_side_angstrom": 15.114, "positions_angstrom": {"Sb": [[10.496, 9.432, 11.338], [4.683, 0.879, 11.818], [5.022, 6.213, 0.212], [10.027, 12.351, 14.494], [5.683, 5.884, 3.987], [10.717, 12.133, 3.188], [14.392, 12.717, 13.214], [0.757, 8.493, 11.62], [14.574, 2.441, 9.243], [14.045, 0.643, 4.514], [3.069, 12.502, 5.667], [8.271, 8.632, 14.69], [6.563, 14.075, 13.12], [5.1, 12.959, 7.749], [7.978, 7.614, 8.588], [6.295, 13.15, 3.365], [15.026, 5.93, 8.455], [2.379, 4.238, 6.554], [0.338, 13.589, 8.185], [5.529, 9.11, 0.44], [1.077, 9.22, 0.549], [2.146, 3.789, 2.4], [8.699, 14.439, 6.932], [6.291, 8.248, 11.351], [11.479, 0.679, 9.208], [8.423, 1.102, 0.404], [13.434, 7.644, 10.194], [3.803, 0.845, 0.934], [5.616, 3.67, 12.517], [2.017, 0.745, 13.69], [13.973, 5.725, 12.369], [4.222, 6.632, 6.473], [14.741, 1.144, 0.317], [10.143, 14.817, 11.609], [0.45, 10.971, 4.185], [11.962, 10.78, 0.956], [7.968, 10.397, 12.406], [6.858, 1.275, 9.889], [12.636, 3.449, 11.173], [10.199, 0.149, 4.57], [14.549, 7.489, 6.016], [9.35, 2.341, 8.056], [10.103, 8.207, 2.539], [6.057, 8.933, 6.892], [10.028, 3.505, 14.896], [9.396, 7.031, 6.161], [3.518, 2.583, 8.741], [1.627, 11.915, 1.665], [9.688, 3.995, 3.62], [4.162, 14.912, 4.451], [4.195, 9.441, 13.076], [10.232, 4.5, 9.826], [1.792, 9.892, 8.01], [13.503, 5.252, 1.503]], "Te": [[1.301, 11.095, 10.632], [7.688, 4.695, 5.798], [7.607, 12.022, 5.882], [5.668, 0.683, 6.702], [8.417, 11.281, 1.582], [0.923, 0.752, 6.541], [10.906, 14.705, 0.733], [2.173, 8.244, 5.263], [12.197, 1.512, 13.184], [11.313, 2.476, 5.938], [0.341, 3.833, 14.871], [5.009, 11.991, 11.924], [7.797, 13.636, 10.188], [2.074, 13.044, 13.598], [11.716, 5.679, 7.69], [4.15, 3.296, 4.578], [3.495, 5.597, 13.008], [14.037, 12.862, 0.982], [8.423, 5.304, 1.378], [14.277, 8.873, 2.616], [4.778, 10.216, 9.013], [11.682, 11.98, 11.482], [2.338, 7.328, 9.262], [7.899, 1.285, 3.233], [11.282, 13.43, 7.723], [11.146, 9.777, 4.728], [13.534, 12.89, 4.875], [15.067, 4.268, 4.114], [5.61, 4.321, 9.528], [11.998, 2.826, 1.828], [14.504, 14.985, 10.508], [7.582, 8.358, 4.046], [5.077, 13.478, 0.503], [14.178, 9.893, 13.679], [9.604, 9.919, 8.72], [5.654, 2.911, 0.468], [8.671, 2.301, 11.903], [1.63, 3.46, 10.774], [7.763, 6.395, 12.938], [2.953, 6.578, 2.131], [4.402, 10.954, 3.696], [12.02, 6.462, 14.26], [14.021, 9.772, 7.599], [2.851, 13.921, 9.445], [1.137, 0.556, 2.724], [11.625, 6.18, 3.894]]}}, "run_times": ["melt and quench on a learned NEP in LAMMPS, and an anneal on PET-MAD-S 1.6, 6 runs (100 atoms): 1,356 to 1,401 s each on 4 vCPUs (AMD EPYC).", "r²SCAN+rVV10 relaxation in VASP, 6 runs (100 atoms): 674 to 987 s each on 16 vCPUs (AMD EPYC).", "a step, with no result, 4 runs: 146 to 13,767 s each on 16 vCPUs (AMD EPYC).", "r²SCAN+rVV10 elastic constants in VASP, 5 runs (100 atoms): 805 to 1,894 s each on 16 vCPUs (AMD EPYC, Intel Xeon).", "HSE06 levels in VASP, 4 runs (100 atoms): 196 to 232 s each on 16 vCPUs (AMD EPYC, Intel Xeon).", "r²SCAN optical spectrum in VASP, 4 runs (100 atoms): 551 to 899 s each on 16 vCPUs (AMD EPYC, Intel Xeon).", "r²SCAN+rVV10 elastic constants in VASP, with no result: 1,271 s on 16 vCPUs (AMD EPYC)."]}